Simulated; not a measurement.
{"formula": "CaZnGe2O6", "space_group": "C2/c", "property": "surface energy and band edges", "of": {"face": "(1 1 0)", "termination": "GeO2, with O at 0.35 Å beneath it as cut"}, "method": {"name": "r²SCAN on a slab, with HSE06 for the band edges that are marked so", "program": "dft", "known_error": "In our tests on ten faces, ionisation energies were on average 0.4 eV off in HSE06 and 0.8 in r²SCAN, and up to 1.1 and 1.7 too low (MgO), and seven faces' affinities 0.3 and 0.4 eV off on average, and up to 0.9 and 1.2; the surface energy is untested."}, "notes": ["The band edges are the crystal's own, and leave out the face's states in the gap.", "The cut breaks 11.1 Ca–O (2.62 to 2.67 Å) and 5.5 Ge–O (1.72 Å) bonds per nm², for the two new faces together.", "The slab is bare and stoichiometric. A learned potential (PET-OMat) chose its cut and starting positions, from which r²SCAN relaxed it, with its middle held. A reconstruction may have been missed.", "The remaining notes are on the crystal's structure and ground state.", "The gap in r²SCAN is typically 20 to 30% too narrow, by our tests."], "caution": "Some of these results are doubtful; see the notes after them.", "structure": {"cell": {"a": 10.173, "b": 8.958, "c": 5.434, "beta": 105.26}, "sites": [["Ca", "4e", 0, 0.1956, 0.25], ["Zn", "4e", 0, 0.5916, 0.25], ["Ge", "8f", 0.2157, 0.0986, 0.7732], ["O", "8f", 0.1085, 0.4076, 0.1343], ["O", "8f", 0.1372, 0.2631, 0.6564], ["O", "8f", 0.1413, 0.0294, 0.0153]], "relaxed_in": "r²SCAN", "starting_structure": "a measured one from the Crystallography Open Database", "slab": {"atoms": 60, "thickness_A": 19.8, "surface_cell": {"a": 5.43, "b": 6.78, "gamma": 78.6}}}, "values": {"surface_energy_J_per_m2": 0.91, "ionisation_energy_eV": 8.07, "electron_affinity_eV": 4.78, "ionisation_energy_hse06_eV": 9.0, "electron_affinity_hse06_eV": 4.5, "gap_at_face_eV": 2.64, "filled_surface_states_above_valence_top_eV": 0.64, "tensile_surface_stress_averaged_over_directions_N_per_m": 1.6, "outer_atoms_move_out_from_slab_middle_A": {"O": {"least": 0.17, "greatest": 1.14}, "Ge": 0.05}}, "ground_state": {"method": "r²SCAN", "program": "dft", "energy_above_hull_meV_per_atom": 10, "magnetic_order": "none"}, "notes_on_the_results": {"notes": ["Relaxing forms new Ge–O bonds of 1.70 Å in place of severed ones.", "It moves O atoms by up to 2.5 Å, so the values are of a face that has rearranged, and may no longer end as it was cut.", "The surface stress isn't converged with thickness: a thinner slab gives 1.3 N/m.", "Another cut of this face gives 0.79 J/m²."]}, "run_times": {"this_property": ["The learned potential PET-OMat, first guess at the structure, which DFT may not use (20 atoms): 12 s on 4 vCPUs (AMD EPYC).", "The learned potential PET-OMat, screening and relaxations of candidate slabs, 4 runs: from 2.5 min (at most 128 atoms, 1 face) to 15 min (at most 128 atoms, 15 faces) on 16 vCPUs (AMD EPYC), summing to 26 min.", "r²SCAN relaxation in a fixed cell, 8 runs (cell with vacuum): from 17 s (40 atoms, 9 k-points, 6 steps) to 60 s (100 atoms, 9 k-points, 6 steps) on 16 vCPUs (AMD EPYC), summing to 4.1 min.", "r²SCAN single point, 10 runs (cell with vacuum): from 15 s (40 atoms, 12 k-points) to 42 s (100 atoms, 8 k-points) on 16 vCPUs (AMD EPYC), summing to 4.0 min.", "r²SCAN single point, 5 runs: from 10 s (20 atoms, 48 k-points) to 28 s (40 atoms, 6 k-points, cell with vacuum) on 4 vCPUs (AMD EPYC), summing to 87 s.", "r²SCAN single point with band energies, 4 runs (cell with vacuum): from 57 s (60 atoms, 12 k-points, bands at 29 k-points) to 1.7 min (100 atoms, 9 k-points, bands at 20 k-points) on 16 vCPUs (AMD EPYC), summing to 5.3 min.", "r²SCAN single point with band energies, 2 runs (20 atoms, bands at 1 k-point): 8 s (30 k-points) and 13 s (36 k-points) on 4 vCPUs (AMD EPYC).", "HSE06 single point with band energies (20 atoms, 30 k-points, bands at 1 k-point): 22 s on 16 vCPUs (AMD EPYC).", "HSE06 single point, 4 runs (cell with vacuum): from 2.9 min (40 atoms, 6 k-points) to 16 min (60 atoms, 6 k-points) on 16 vCPUs (AMD EPYC), summing to 35 min.", "Together these used 20 vCPU-hours.", "These runs were for 4 cuts of its faces together."]}}